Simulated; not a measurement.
{"formula": "K2AgU2Se6", "space_group": "C2/m", "property": "effective masses", "method": {"name": "r²SCAN+rVV10 without spin–orbit coupling or phonons, as the bare bands' conductivity masses, averaged over each edge's carriers at 300 K", "program": "The DFT code and BoltzTraP2 26.3.1", "known_error": "We have no test on magnets or on f bands, whose masses depend strongly on the functional."}, "notes": ["A carrier's mass is the harmonic mean over directions.", "The distance to the next band is the least at one k-point, among the states within 0.1 eV of the edge.", "The masses are averaged over magnetic domains.", "A density-of-states mass is that of one band with both spins which would hold as many carriers.", "The moments are held in their order, which a real crystal may have lost at 300 K. Another order, even of nearly the same energy, can halve or double a heavy mass.", "Values are capped at 50 mₑ. A heavier mass is only rough, and the interpolation's noise can make it far too light.", "In reality an actinide's 5f bands are much changed by spin–orbit coupling and by correlation, which are left out, so the figures for any edge that is made of them are only a rough guide.", "Coordinates of k are in the reciprocal axes of the conventional cell.", "The remaining notes are on the crystal's structure and ground state.", "A partly filled 5f shell has several states in r²SCAN, and a calculation can end in one that is up to 0.1 eV per atom above the lowest, with another gap and another ranking of the magnetic orders.", "The ground state's moments on uranium are the spins alone, without the orbital moments that spin–orbit coupling brings. The real moments on uranium, and their order, may be quite different, or they may vanish.", "r²SCAN puts the filled 5f levels of uranium too high and the empty ones too low, so the real gap may be much wider than r²SCAN's.", "The ground state's two gaps alone don't show whether spin–orbit coupling has inverted the bands.", "With spin–orbit coupling a gap in r²SCAN+rVV10 is usually too narrow, unless the bands are inverted, so it needn't be nearer the real one than the gap without.", "r²SCAN+rVV10 can choose the wrong magnetic order, or give one to a crystal that really has none."], "caution": "Some of these results are doubtful; see the notes after them.", "structure": {"cell": {"a": 7.062, "b": 12.396, "c": 7.958, "beta": 105.92}, "sites": [["K", "4g", 0, 0.1569, 0], ["Ag", "2c", 0, 0, 0.5], ["U", "4h", 0, 0.335, 0.5], ["Se", "4i", 0.286, 0, 0.2961], ["Se", "8j", 0.24, 0.1759, 0.7054]], "relaxed_in": "r²SCAN+rVV10", "starting_structure": "a calculated one from the Alexandria database"}, "values": {"electron_mass_mₑ": 2.8, "electron_masses_by_direction_mₑ": {"along b": 1.3, "along a": 3.1, "normal to the ab plane": "over 50"}, "electron_density_of_states_mass_mₑ": 2.9, "effective_density_of_conduction_states_at_300_K_per_cm3": 1.2e+20, "conduction_bottom_at": "zone-boundary point k = (0, 1, 0)", "distance_to_the_next_conduction_band_of_its_spin_eV": 0.02, "distance_to_the_conduction_bottom_of_the_other_spin_eV": 1.06, "hole_mass_mₑ": 1.5, "hole_masses_by_direction_mₑ": {"along b": 0.57, "along a": 3.8, "normal to the ab plane": "over 50"}, "hole_density_of_states_mass_mₑ": 1.9, "effective_density_of_valence_states_at_300_K_per_cm3": 6.6e+19, "valence_top_at": "zone-boundary point k = (0, 1, 0.5)", "distance_to_the_next_valence_band_of_its_spin_eV": 0.57, "distance_to_the_valence_top_of_the_other_spin_eV": 0.7}, "ground_state": {"method": "r²SCAN+rVV10", "program": "dft", "energy_above_hull_meV_per_atom": 50, "magnetic_order": "ferromagnetic", "kind_of_order_is_decided_in_this_method": false}, "notes_on_the_results": {"notes": ["Spin–orbit coupling, which is left out, takes much of r²SCAN+rVV10's gap, so the real masses may be far from these, and even several times lighter.", "The conduction band comes within 0.02 eV of its bottom at the zone-boundary point k = (0, 1, 0.5) too.", "Electrons, whose edge lies at the zone-boundary point k = (0, 1, 0): 1.31 mₑ along b, 3.12 along a and 1000 normal to the ab plane, with a harmonic mean of 2.77. Their band comes within 0.02 eV of that edge at the zone-boundary point k = (0, 1, 0.5), where the gap counts as direct. Their density-of-states mass, that of one band with both spins which would hold as many carriers as all their valleys do, is 2.85 mₑ. At the edge's own wavevector, the next band of its spin lies 0.11 eV higher. Among the states within 0.1 eV of the edge, that vertical distance falls to about 0.02 eV. The other spin's edge lies about 1.06 eV higher.", "Holes, whose edge lies at the zone-boundary point k = (0, 1, 0.5): 0.57 mₑ along b, 3.81 along a and 190 normal to the ab plane, with a harmonic mean of 1.49. Their density-of-states mass, that of one band with both spins which would hold as many carriers as all their valleys do, is 1.90 mₑ. At the edge's own wavevector, the next band of its spin lies 0.69 eV lower. Among the states within 0.1 eV of the edge, that vertical distance falls to about 0.57 eV. The other spin's edge lies about 0.70 eV lower.", "The gap of these bands, 0.17 eV, is well under HSE06's, 0.47, so their edges may be other states than the real ones, or have other shapes.", "The remaining notes are on the crystal's structure and ground state.", "The magnetic order is undecided, since an order that lay near or below parallel spins in rougher runs has no final run on this structure."]}, "run_times": {"this_property": ["r²SCAN+rVV10 single point with band energies, 5 runs (11 atoms, 140 k-points, spin-polarised): from 36 s (bands at 320 k-points) to 1.9 min (bands at 270 k-points) on 16 vCPUs, summing to 6.4 min.", "BoltzTraP2, band interpolation and Boltzmann transport (11 atoms, 4 bands, 626 irreducible k-points): 10 s on 4 vCPUs (AMD EPYC).", "Together these used 1.7 vCPU-hours."]}}